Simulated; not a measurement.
{"material": "amorphous Ga₅₂Zn₂₇Sn₁₆In₅ oxide", "family": "amorphous oxide semiconductors", "design": {"base": "Ga", "second": "Zn", "second_percent": 27, "third": "In", "third_percent": 5, "fourth": "Sn", "fourth_percent": 16}, "nominal_atomic_percent": {"Ga": 21.27, "In": 2.04, "O": 59.1, "Sn": 6.54, "Zn": 11.04}, "method": "One cell of this glass, which learned potentials quenched from the melt and DFT then relaxed. One cell's values scatter about the glass's. Springs kept the hot anions from pairing. So fast a quench leaves more disorder than a real glass has, and the composition may really crystallise or unmix. VASP then calculated the cells in r²SCAN+rVV10 at one k-point, without spin. A cell counts as relaxed if no force is over 0.15 eV/Å. A learned potential proposes how the ions follow a strain or a field, and directions in which it slides are pinned. That can leave one cell's modulus a fifth too high. The moduli are Voigt's averages, an upper bound. Neighbours are counted within 1.32 times the cation's usual distance to its three nearest anions, and their means are over the cations. The mean bond length averages each kind of bond's median. The formation energy is from the elements' crystals and molecules, whose runs had their own cutoff and k-meshes, with no correction. The electrons' responses are plain r²SCAN's. ε∞ is from our DFT code, by perturbation theory on a 3×3×3 mesh, with the cells as VASP had relaxed them. The ions' part of κ is VASP's, with Born charges from a finite field at one k-point. The spectrum is VASP's, of independent electrons on a 3×3×3 mesh, with the empty bands raised by HSE06's shift. Tauc's line is fitted where α is 30,000 to 200,000 per cm, and no gap is given where it ends well below the cells' lowest transitions. The index is at 633 nm, from our DFT code's ε∞, with that spectrum's dispersion.", "check_against_measurements": {"summary": "Against measurements on dense films and bulk glasses of oxides and oxynitrides, this method's mean error, and its root-mean-square error in a change, were: density 1% low and 5% (45 cases); Young's modulus 18% low and 21% (29 cases); index 1% high and 3% (34 cases); dielectric constant κ 3% low and 37% (76 cases); Tauc gap 13% low and 23% (31 cases, and 1 with no value). Over amorphous materials of all sorts, they were 1% high and 2% for 50 bond lengths, and 1% high and 13% for 53 coordination numbers. No formation energy or thermal conductivity was compared. Those cases had ε∞ from VASP's finite field at one k-point, so the index and κ with our DFT code's ε∞ haven't been compared with measurements.", "properties": {"density": {"bar": "met", "least_change_taken_as_resolved": "12%"}, "Young's modulus": {"bar": "missed, with an error in a change of 21% (23% among films), against a bar of 11% and 64% for predicting no change", "least_change_taken_as_resolved": "26%"}, "refractive index": {"bar": "missed, with an error in a change of 4.1% among films, against a bar of 3.5% and 19% for predicting no change", "least_change_taken_as_resolved": "7%"}, "dielectric constant κ": {"bar": "missed, with an error in a change of 37% (45% among films), against a bar of 15% and 90% for predicting no change", "least_change_taken_as_resolved": "57%"}, "mean bond length": {"bar": "missed, with an error in a change of 2.7% among films, against a bar of 2% and 22% for predicting no change", "least_change_taken_as_resolved": "4%"}, "mean coordination number": {"bar": "missed, with an error in a change of 13% (15% among films), against a bar of 10% and 69% for predicting no change", "least_change_taken_as_resolved": "17%"}}}, "atoms_in_the_cell": {"Ga": 20, "In": 2, "O": 58, "Sn": 7, "Zn": 11}, "density_g_per_cm3": 5.739, "youngs_modulus_gpa": 113.013, "mean_coordination": 4.8, "mean_bond_length_angstrom": 1.97, "formation_energy_ev_per_atom": -1.86, "static_dielectric_constant": 12.607, "refractive_index": 2.014, "bulk_modulus_gpa": 89.633, "shear_modulus_gpa": 43.808, "electronic_dielectric_constant": 3.901, "hse06_gap_between_levels_at_gamma_ev": 2.733, "failures": [], "structure_from_the_learned_potential": {"cubic_cell_side_angstrom": 10.619, "positions_angstrom": {"Ga": [[8.226, 1.803, 2.309], [1.429, 2.222, 7.336], [3.064, 3.729, 4.247], [2.739, 9.213, 6.81], [6.724, 7.475, 7.036], [8.96, 6.676, 8.946], [3.504, 0.592, 1.793], [4.911, 8.904, 4.441], [3.74, 2.618, 9.48], [2.653, 0.85, 4.64], [9.943, 9.532, 9.205], [0.377, 5.534, 3.231], [10.485, 10.033, 6.158], [9.786, 8.232, 3.463], [2.468, 5.873, 6.617], [6.678, 8.664, 9.883], [7.253, 9.372, 2.194], [7.855, 4.322, 3.891], [0.49, 0.364, 2.287], [2.294, 10.378, 9.904]], "In": [[9.739, 4.65, 0.68], [7.397, 1.338, 10.013]], "O": [[1.416, 4.071, 3.55], [3.287, 1.219, 10.559], [5.994, 2.81, 10.339], [6.979, 9.342, 6.928], [3.936, 2.253, 4.94], [2.86, 6.093, 8.434], [0.058, 6.225, 9.253], [1.976, 7.634, 6.557], [4.339, 9.687, 6.042], [7.666, 0.309, 1.329], [1.405, 2.166, 5.529], [3.574, 5.118, 5.41], [6.656, 9.39, 3.957], [1.659, 10.226, 5.687], [1.248, 0.821, 8.583], [0.832, 5.074, 6.65], [0.477, 9.147, 2.536], [9.171, 0.547, 9.261], [6.166, 10.358, 9.415], [0.689, 0.541, 0.494], [4.084, 10.438, 3.629], [7.47, 2.884, 8.029], [8.947, 2.6, 0.389], [6.988, 5.915, 3.436], [5.822, 5.52, 0.589], [6.131, 8.394, 1.018], [9.3, 0.856, 6.255], [4.388, 7.485, 3.381], [0.83, 3.74, 10.568], [6.236, 1.126, 6.227], [3.034, 9.538, 1.013], [3.269, 6.802, 0.342], [2.041, 1.156, 2.899], [5.868, 7.401, 8.79], [10.434, 2.973, 8.122], [10.401, 8.887, 7.559], [9.919, 1.553, 3.02], [8.295, 6.479, 7.222], [9.125, 3.9, 5.239], [10.39, 6.771, 4.408], [5.45, 4.701, 8.215], [7.385, 1.354, 3.956], [3.738, 4.102, 0.042], [4.813, 1.863, 2.12], [9.324, 9.368, 4.832], [3.459, 9.755, 8.439], [6.245, 4.155, 5.247], [8.214, 5.547, 10.231], [0.833, 6.218, 1.568], [4.288, 4.528, 2.989], [5.519, 7.259, 5.713], [8.509, 8.356, 9.65], [8.491, 7.996, 2.178], [0.997, 8.882, 9.898], [9.424, 4.682, 2.71], [7.165, 3.379, 2.389], [4.665, 1.839, 8.03], [2.549, 3.348, 8.238]], "Sn": [[5.202, 5.825, 4.347], [7.716, 10.562, 5.353], [5.336, 3.675, 1.437], [4.493, 5.917, 9.586], [5.288, 10.531, 7.619], [5.787, 3.104, 6.893], [10.583, 1.923, 9.898]], "Zn": [[5.454, 1.445, 3.92], [1.292, 7.523, 8.481], [7.006, 4.273, 9.413], [2.212, 5.098, 0.759], [1.392, 8.119, 1.08], [0.0, 2.829, 4.332], [1.014, 4.619, 8.626], [4.19, 8.01, 1.522], [7.195, 6.542, 1.572], [9.781, 5.758, 6.033], [8.986, 2.694, 6.852]]}}, "structure_relaxed_by_dft": {"cubic_cell_side_angstrom": 10.588, "positions_angstrom": {"Ga": [[8.218, 1.826, 2.265], [1.439, 2.221, 7.304], [3.041, 3.67, 4.267], [2.737, 9.18, 6.794], [6.684, 7.444, 7.026], [8.917, 6.663, 8.935], [3.506, 0.595, 1.769], [4.906, 8.862, 4.43], [3.769, 2.619, 9.456], [2.7, 0.819, 4.625], [9.915, 9.51, 9.195], [0.365, 5.508, 3.245], [10.463, 10.002, 6.151], [9.773, 8.204, 3.451], [2.46, 5.846, 6.596], [6.644, 8.65, 9.869], [7.239, 9.357, 2.186], [7.823, 4.314, 3.884], [0.51, 0.35, 2.286], [2.301, 10.329, 9.87]], "In": [[9.725, 4.658, 0.676], [7.366, 1.368, 9.951]], "O": [[1.422, 4.053, 3.51], [3.268, 1.225, 10.524], [5.919, 2.806, 10.28], [6.958, 9.307, 6.906], [3.996, 2.225, 4.955], [2.821, 6.093, 8.421], [0.042, 6.189, 9.243], [1.972, 7.608, 6.491], [4.317, 9.702, 6.004], [7.638, 0.321, 1.299], [1.469, 2.207, 5.483], [3.586, 5.054, 5.427], [6.652, 9.36, 3.956], [1.66, 10.213, 5.678], [1.248, 0.799, 8.535], [0.827, 5.04, 6.631], [0.521, 9.1, 2.539], [9.137, 0.56, 9.219], [6.142, 10.345, 9.386], [0.671, 0.515, 0.481], [4.095, 10.397, 3.587], [7.43, 2.886, 8.016], [8.909, 2.612, 0.386], [6.959, 5.921, 3.423], [5.785, 5.519, 0.584], [6.1, 8.373, 1.034], [9.299, 0.873, 6.235], [4.334, 7.446, 3.38], [0.839, 3.709, 10.559], [6.261, 1.127, 6.224], [3.03, 9.509, 0.998], [3.222, 6.785, 0.371], [2.056, 1.172, 2.891], [5.824, 7.385, 8.774], [10.411, 2.97, 8.103], [10.347, 8.833, 7.539], [9.904, 1.552, 2.998], [8.246, 6.43, 7.214], [9.102, 3.886, 5.233], [10.343, 6.744, 4.422], [5.399, 4.693, 8.185], [7.393, 1.361, 3.931], [3.707, 4.103, 0.056], [4.813, 1.862, 2.1], [9.307, 9.355, 4.809], [3.471, 9.698, 8.422], [6.249, 4.161, 5.23], [8.168, 5.544, 10.234], [0.789, 6.186, 1.564], [4.256, 4.5, 2.986], [5.474, 7.24, 5.696], [8.474, 8.342, 9.64], [8.485, 7.978, 2.152], [0.995, 8.838, 9.862], [9.384, 4.647, 2.708], [7.125, 3.384, 2.366], [4.629, 1.817, 7.972], [2.559, 3.35, 8.214]], "Sn": [[5.171, 5.8, 4.327], [7.712, 10.544, 5.336], [5.307, 3.679, 1.431], [4.448, 5.909, 9.574], [5.284, 10.499, 7.588], [5.744, 3.098, 6.852], [10.558, 1.916, 9.868]], "Zn": [[5.474, 1.441, 3.876], [1.261, 7.495, 8.43], [6.962, 4.29, 9.382], [2.199, 5.051, 0.825], [1.404, 8.059, 1.06], [0.001, 2.811, 4.321], [1.03, 4.606, 8.621], [4.173, 7.992, 1.531], [7.186, 6.525, 1.553], [9.741, 5.732, 6.038], [8.953, 2.702, 6.846]]}}, "run_times": ["r²SCAN response to a field in our DFT code, 4 runs (98 to 103 atoms): 27 to 32 s each on one H100."]}